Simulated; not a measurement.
{"formula": "Sc3Ir4In", "space_group": "R-3m", "property": "electric field gradients and quadrupole couplings", "method": {"name": "r²SCAN", "program": "dft", "known_error": "These runs use's own PAW data, which differ from the ground state's."}, "notes": ["The gradients are for atoms at rest. Vzz is the tensor's principal value of largest size. A coupling is the size of eQVzz/h, for the isotope's tabulated quadrupole moment Q (Stone, IAEA, INDC(NDS)-0833, 2021). A site's number counts its element's sites in the structure's order.", "Spin–orbit coupling is left out, which can move the gradients at and beside Ir and In. In our tests it moved some heavy elements' by next to nothing, and Bi's in Bi₂Se₃ by over half."], "caution": "Some of these results are doubtful; see the notes after them.", "values": {"sites": {"Sc1": {"Vzz_1e21_V_per_m2": -0.49, "asymmetry": 0.0, "isotope": "45Sc", "quadrupole_coupling_size_MHz": 2.58, "highest_NQR_line_MHz": 0.553}, "Sc2": {"Vzz_1e21_V_per_m2": 0.2, "asymmetry": 0.0, "isotope": "45Sc", "quadrupole_coupling_size_MHz": 1.09, "highest_NQR_line_MHz": 0.234}, "Ir1": {"Vzz_1e21_V_per_m2": 5.31, "asymmetry": 0.0, "Vzz_axis": "along c (towards a neighbouring Sc)", "isotope": "191Ir", "quadrupole_coupling_size_MHz": 105, "highest_NQR_line_MHz": 52.4}, "Ir2": {"Vzz_1e21_V_per_m2": -3.05, "asymmetry": 0.0, "Vzz_axis": "along c (along its bonds to In and Sc)", "isotope": "191Ir", "quadrupole_coupling_size_MHz": 60.1, "highest_NQR_line_MHz": 30.1}, "In": {"Vzz_1e21_V_per_m2": 1.62, "asymmetry": 0.0, "isotope": "115In", "quadrupole_coupling_size_MHz": 30.2, "highest_NQR_line_MHz": 5.04}}}, "structure": {"cell": {"a": 4.536, "c": 22.265}, "sites": [["Sc", "3a", 0, 0, 0], ["Sc", "6c", 0, 0, 0.2481], ["Ir", "6c", 0, 0, 0.1225], ["Ir", "6c", 0, 0, 0.3733], ["In", "3b", 0, 0, 0.5]], "relaxed_in": "r²SCAN", "starting_structure": "a calculated one from the Alexandria database"}, "ground_state": {"method": "r²SCAN", "program": "dft", "energy_above_hull_meV_per_atom": 0, "magnetic_order": "none"}, "notes_on_the_results": {"notes": ["By Löwdin's projections in the DFT code, Ir1's d orbitals hold 8.16 electrons, and dxy + dx²−y² − (dxz + dyz)/2 − dz² is +0.02, with z along the axis of Vzz; Ir2's d orbitals hold 8.10 electrons, and dxy + dx²−y² − (dxz + dyz)/2 − dz² is −0.01, with z along the axis of Vzz. These counts move charge from anions to cations, so they compare only between sites with like neighbours, and to about 0.03 electron. A positive imbalance makes Vzz more positive, but uneven p orbitals, which aren't counted, often outweigh it.", "The gradient at Ir1 and Ir2 is less sure than the known error says.", "At Sc1, Sc2 and In, a coarser mesh of k-points may change the gradient by up to a quarter, or by 0.04 × 10²¹ V/m² where it is small.", "The remaining notes are on the crystal's structure and ground state.", "The ground state's bands, in r²SCAN, touch or overlap only slightly, and that functional can close a real gap."]}, "run_times": {"this_property": ["r²SCAN single point with electric field gradients (8 atoms, 2,916 k-points): 2.6 min on 4 vCPUs (Intel Xeon).", "r²SCAN single point with electric field gradients on a coarser k-mesh as a check (8 atoms, 1,372 k-points): 67 s on 4 vCPUs (Intel Xeon).", "r²SCAN single point (8 atoms, 864 k-points): 25 s on 4 vCPUs (AMD EPYC).", "Together these used 17 vCPU-minutes."]}}